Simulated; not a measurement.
{"formula": "NaPu(HF2)2F2", "space_group": "P2_1/c", "property": "Bader charges", "method": {"name": "r²SCAN+U (U = 1 eV on Pu), with Bader's analysis of the density", "program": "our DFT code", "known_error": "In our tests on over 100 crystals, our DFT code's and VASP's mean charges of an element differed by 0.01 e in the median, and by about 0.3 e at most, in perchlorates, where our DFT code's match a calculation with all the electrons."}, "notes": ["A Bader charge is not an oxidation state: in a salt it's usually smaller, and in an alloy it also counts how the atoms share the space.", "Our own script averages the atoms' charges, and gives any maximum of the density on a bond between two like atoms of a non-metal or metalloid to those atoms.", "The values leave out spin–orbit coupling.", "The remaining notes are on the crystal's structure and ground state.", "With spin–orbit coupling a gap in r²SCAN+U is usually too narrow, so it needn't be nearer the real one than the gap without.", "r²SCAN+U can choose the wrong magnetic order, or give one to a crystal that really has none."], "caution": "The crystal's structure or ground state is in some doubt; see the notes after the results.", "values": {"mean_charges_e": {"Na": 0.91, "Pu": 2.37, "H": 0.74, "F": -0.79}, "mean_basin_volumes_Å3": {"Na": 8.2, "Pu": 18.2, "H": 0.9, "F": 16.0}}, "structure": {"cell": {"a": 3.982, "b": 6.835, "c": 9.907, "beta": 107.78}, "sites": [["Na", "2a", 0, 0, 0], ["Pu", "2d", 0.5, 0, 0.5], ["H", "4e", 0.477, 0.0982, 0.8159], ["F", "4e", 0.0256, 0.1743, 0.5538], ["F", "4e", 0.378, 0.5162, 0.7502], ["F", "4e", 0.3792, 0.1652, 0.9004]], "relaxed_in": "r²SCAN+U (U = 1 eV on Pu)", "starting_structure": "a calculated one from the Alexandria database"}, "ground_state": {"method": "r²SCAN+U", "program": "our DFT code", "energy_above_hull_meV_per_atom": 71, "magnetic_order": "antiferromagnetic"}, "notes_on_the_results": {"notes": ["The basins leave out 3% of the cell, where the density is under 0.001 electrons per bohr³.", "The remaining notes are on the crystal's structure and ground state.", "The ground state's moments on plutonium are the spins alone, without the orbital moments that spin–orbit coupling brings. The real moments on plutonium, and their order, may be quite different, or they may vanish.", "The ground state's band edges weren't searched for again with spin–orbit coupling, so its gap with that may be too wide."]}, "run_times": {"this_property": ["Our DFT code, r²SCAN+U single point with Bader charges (40 atoms, 72 k-points, spin-polarised): 89 s on 16 vCPUs (Intel Xeon)."]}}